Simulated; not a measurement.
{"formula": "Sb2Te2Se", "space_group": "R-3m", "property": "sound speeds, the Debye temperature, and rough estimates of the thermal conductivity", "method": {"name": "Christoffel's equation for sound, starting from the crystal as relaxed in optB88-vdW", "program": "VASP 6.6.1", "run_in": "optB88-vdW", "by_quantity": ["Debye temperature, longitudinal speed of sound, transverse speed of sound: optB88-vdW, from the elastic constants"], "in_general": "The elastic constants, from strained cells in the ground state's own method, give the speeds and the Debye temperature. Cahill's model gives the conductivity of a glass, and Slack's formula a rough one for the crystal, with no scattering calculated and the anharmonicity guessed from Poisson's ratio. In our test on 51 measured crystals, with r²SCAN's elastic constants, Slack's was typically off by a factor of 2.6, either way. The ground state's own program gives the stresses. Our own scripts fit the elastic constants to them, and apply the published formulas."}, "caution": "Some of these results are doubtful; see the notes after them.", "structure": {"cell": {"a": 4.258, "c": 30.262}, "sites": [["Sb", "6c", 0, 0, 0.3931], ["Te", "6c", 0, 0, 0.2157], ["Se", "3a", 0, 0, 0]], "relaxed_in": "optB88-vdW", "starting_structure": "a measured one from the Crystallography Open Database"}, "values": {"longitudinal_sound_speed_of_a_polycrystal_in_km/s": 3.11, "shear_sound_speed_of_a_polycrystal_in_km/s": 1.8, "Debye_mean_of_the_sound_speeds_in_km/s": 1.93, "highest_sound_speed_in_any_direction_in_km/s": 3.73, "lowest_sound_speed_in_any_direction_in_km/s": 1.45, "acoustic_impedance_of_a_polycrystal_in_MRayl": 18.8, "Debye_temperature_from_the_elastic_constants_in_K": 181, "least_lattice_thermal_conductivity_at_300_K_by_Cahill's_model_in_W/(m_K)": 0.36, "lattice_thermal_conductivity_at_300_K_by_Slack's_formula_in_W/(m_K)": null}, "notes_on_the_results": {"notes": ["Sound, from the elastic constants by VASP's optB88-vdW: in a polycrystal 3.11 km/s lengthwise and 1.80 in shear, from a bulk modulus of 32.5 GPa, a shear modulus of 19.5 GPa and a density of 6.06 g/cm³. Its acoustic impedance is 18.8 MRayl.", "The three waves' speeds in km/s are 3.56, 2.41 and 1.45 along a; 2.44, 1.78 and 1.78 along c. Over all directions they range from 1.45 to 3.73.", "Debye temperature: 181 K, from a mean speed of 1.93 km/s, which is over the single crystal's directions and weights the slowest waves most.", "Cahill's model gives 0.36 W/(m K) at 300 K for the conductivity that its lattice would have as a glass, which is roughly the least that it could have.", "In optB88-vdW it is a metal, whose electrons carry and scatter heat, so Slack's estimate is left out.", "A strain moves atoms by up to 0.10 Å, so a constant may depend on the strain's size."]}, "run_times": {"this_calculation": ["The learned potential PET-OMat, finite-difference Hessian to precondition DFT's relaxation, 5 runs (5 atoms): 9 to 11 s each on 4 vCPUs (AMD EPYC), summing to 48 s.", "VASP, optB88-vdW relaxation in a fixed cell for the elastic constants, 5 runs (5 atoms, 16×16×16 k-mesh): from 6.9 min (2 steps) to 85 min (4 steps) on 16 vCPUs (AMD EPYC), summing to 4.1 h.", "VASP, optB88-vdW single point for the elastic constants (5 atoms, 16×16×16 k-mesh): 4.3 min on 16 vCPUs (AMD EPYC).", "Together these used 66 vCPU-hours."]}}